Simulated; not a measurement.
{"film": "amorphous In–Ga–Zn oxide (In:Ga:Zn = 2:3:1)", "defect": "one added H", "method": "Plane-wave PAW DFT in VASP 6.6.1, with the potentials In_d, Ga_d_GW, Zn, O and H, at 450 eV, in a periodic amorphous cell of about 72 metal atoms, made self-consistent at the one k-point (¼, ¼, ¼). Each run begins with a rough one in PBEsol, which in a charged cell gives a BRMIX warning, as it starts from neutral atoms. Every run is a single point at a structure that r²SCAN relaxed in our DFT code, in a cell that a learned potential had quenched. A defect's structure is a minimum from a search about one site. It needn't be the lowest there, nor its charge the stable one. The cell has one defect for about 100 O, and a uniform background cancels any charge. Its O are matched to the perfect film's by the least movement, which also names any vacant site, and a distance from the defect is from the nearest of that site and its H. r²SCAN and LAK are meta-GGAs, and HSE06 is a screened hybrid. A quadrupole coupling, as NMR sees it, is C_Q = eQV_zz/h, where V_zz is the largest principal value in size of the electric field gradient at the nucleus, with the atoms at rest and no spin. η is that tensor's asymmetry, from 0 to 1, and near 1 the sign of C_Q means little. Q is 2.85783 for ²H, −25.58 for ¹⁷O, 772 for ¹¹⁵In, 107 for ⁷¹Ga and 122 for ⁶⁷Zn, in mb (Pyykkö, Mol. Phys. 116, 1328, 2018), the last good to 8%. The cores are frozen, so their polarisation is left out. The atoms described are any H, any hydroxyl's O, the nearest metal to any H on metal and, where electrons are trapped, the nearby metal or pair of metals whose spheres gain most s electrons in r²SCAN. Beside an H, those must also match the metals that hold the electrons in our DFT code. If that leaves no O or no metal, the most changed one is added, which is that within 4 Å whose 1s level the defect moves most, up or down. In, Ga and Zn count as bonded to O within 2.65, 2.35 and 2.5 Å, and to H within 2.45, 2.2 and 2.25, and H to O within 1.3.", "film's_making": "The film is modelled by 8 cubic, periodic and stoichiometric cells of 174 atoms, with no surface and no hydrogen of their own. A learned potential cooled each from a melt, at 10 K/ps from 1,900 to 700 K, at no pressure. r²SCAN relaxed the cells to zero pressure, though a cube keeps a shear stress of about 1 GPa, and aged them: it put a vacancy (neutral, and +2) or a proton at each O, or a hydride beside each metal atom, relaxed, undid that and relaxed again, and kept any form that was over 0.04 eV lower with no O–O or metal–metal bond. A wider search can still find lower ones. A sputtered or ALD film isn't made so, and its structure may differ.", "known_errors": "Against PySCF's r²SCAN with all electrons in 11 small molecules, the gradients at In, Ga and Zn were on average 10 to 12% too small with the usual potentials, and 2 to 4% with semicore ones, which free the next s and p shells. With either they were about 4% too small at O, and 3% too large at H. In four cells of amorphous InGaZnO₄, semicore potentials raised In's by 10%, Ga's by 9% and Zn's by 4%. No value here is corrected for that. In five defects' cells with the usual potentials, a cutoff of 600 eV or four k-points moved an element's in r²SCAN by under 1% on average. No larger cell was tried, and no second code has repeated a film.", "lab_check": "Against seven measured couplings of Zn, Ga and O in crystalline oxides and hydroxides, r²SCAN's median miss was 20%, which misses our bar of 15%, LAK's 20% and HSE06's 18%. r²SCAN's were 20 to 26% too small at three Ga, 43% at the one Zn, and up to 17% too large at three O. With semicore potentials, which we tried afterwards, its median miss was 18%. We found none at In or H, or in a film.", "series": "Quadrupole couplings: added H atoms in amorphous In–Ga–Zn oxide (In:Ga:Zn = 2:3:1)", "cell": {"name": "cell 2, site 132", "atoms_with_no_defect": "In24 Ga36 Zn12 O102", "side_Å": 12.98, "film's_density_g/cm³": 5.81}, "charge": "−1", "hydrogen_is": "H on metal", "atoms_within_4_Å_of_the_defect_or_described_below,_by_their_numbers_in_this_cell,_xyz_in_Å": "H 174: 0.00 0.00 0.00; Ga 59: 1.32 -0.82 -0.86; In 16: -0.88 -1.38 1.13; O 77: 0.12 -0.46 -2.42; O 98: 0.29 -2.45 -0.30; O 162: 2.22 -0.74 0.88; O 132: -0.01 -0.10 2.58; Ga 56: 1.68 0.57 2.11; O 138: -2.34 -1.48 -0.62; O 155: 0.42 2.40 -1.48; O 74: 1.83 2.08 0.94; Ga 57: -1.54 -1.30 -2.27; O 84: 2.58 0.62 -1.59; O 160: -1.11 2.71 1.29; Ga 33: 0.17 1.34 -2.95; Ga 48: 2.25 2.37 -0.96; O 83: 2.27 -2.07 -1.97; Ga 58: 0.62 3.33 1.52; In 13: -1.25 3.61 -0.63; Ga 46: 0.99 -3.80 0.64; O 129: 0.17 -3.29 2.24; O 161: -2.54 -2.11 2.23", "about_this_form": ["This form came from a search for H on metal, which usually isn't the lowest at this charge: in r²SCAN a hydroxyl beside a metal–metal bond is often lower."], "nuclei": [{"nucleus": "²H of atom 174", "is": "an H on metal", "neighbours_(and_how_many_O_each_metal_has)": "Ga at 1.78 Å (5 O), In at 1.99 Å (5 O); nearest O at 2.46 and 2.48 Å", "C_Q_MHz": {"r²SCAN": 0.031, "LAK": 0.032, "HSE06": 0.033}, "η": {"r²SCAN": 0.7, "LAK": 0.68, "HSE06": 0.7}}, {"nucleus": "¹⁷O of atom 98", "is": "the most changed O within 4 Å", "neighbours_(and_how_many_O_each_metal_has)": "Ga at 1.79 Å (4 O), Ga at 2.00 Å (5 O), In at 2.13 Å (5 O)", "from_the_defect_Å": 2.48, "in_the_perfect_film": "Ga at 1.82 Å (4 O), Ga at 1.98 Å (5 O), In at 2.10 Å (5 O)", "moved_from_there_Å": 0.18, "in_the_perfect_film_in_r²SCAN": {"C_Q_MHz": 4.96, "η": 0.81}, "C_Q_MHz": {"r²SCAN": -3.97, "LAK": -3.79, "HSE06": -4.04}, "η": {"r²SCAN": 0.98, "LAK": 0.92, "HSE06": 0.99}}, {"nucleus": "⁷¹Ga of atom 59", "is": "the nearest metal to an H on metal", "neighbours": "O at 1.92, 1.97, 2.00, 2.00 and 2.05 Å; H at 1.78 Å; nearest metal In at 3.01 Å", "from_the_defect_Å": 1.78, "in_the_perfect_film": "O at 1.85, 1.89, 1.90, 1.98 and 1.99 Å; nearest metal Ga at 3.24 Å", "moved_from_there_Å": 0.21, "in_the_perfect_film_in_r²SCAN": {"C_Q_MHz": -6.7, "η": 0.56}, "C_Q_MHz": {"r²SCAN": -10.0, "LAK": -10.2, "HSE06": -10.2}, "η": {"r²SCAN": 0.39, "LAK": 0.41, "HSE06": 0.4}}], "other_atoms_within_4_Å": {"columns": "the atom (and its neighbours), its distance from the defect in Å, C_Q in MHz in the perfect film in r²SCAN, the same here in r²SCAN, LAK and HSE06, and η here in r²SCAN", "rows": ["In 16 (5 O and 1 H, was 5 O) 1.99 235 236 236 250 0.46", "O 77 (InGa3, was Ga3) 2.46 4.91 3.41 3.23 3.55 0.41", "O 162 (InGa2) 2.50 6.57 5.70 5.32 5.89 0.30", "O 132 (InGaZn) 2.59 5.45 4.80 4.39 5.05 0.60", "Ga 56 (4 O) 2.76 22.1 18.9 18.8 19.6 0.63", "O 138 (InGa2) 2.84 4.89 4.64 4.19 4.93 0.29", "O 155 (InGa2) 2.85 6.28 6.39 6.00 6.59 0.18", "O 74 (Ga3) 2.93 6.08 6.15 5.78 6.34 0.47", "Ga 57 (4 O) 3.04 10.3 -13.7 -13.6 -14.2 0.38", "O 84 (Ga3) 3.09 5.60 5.41 5.11 5.60 0.49", "O 160 (In2Ga) 3.20 5.20 5.16 4.73 5.42 0.70", "Ga 33 (4 O) 3.25 -15.2 -11.6 -11.6 -12.2 0.51", "Ga 48 (5 O) 3.41 13.2 -11.1 -11.2 -11.4 0.63", "O 83 (InGa2) 3.65 5.99 6.03 5.66 6.26 0.47", "Ga 58 (4 O) 3.71 14.1 13.4 13.4 13.9 0.74", "In 13 (6 O) 3.87 202 208 205 219 0.73", "Ga 46 (4 O) 3.98 -26.3 -28.4 -28.4 -29.8 0.76", "O 129 (In2GaZn) 3.99 -3.02 -3.44 -3.25 -3.51 0.45", "O 161 (In2Ga2) 3.99 2.04 2.26 2.19 2.28 0.75"]}, "run_times": ["r²SCAN ground state, with core levels and field gradients, in VASP, 2 runs (174 to 175 atoms): 697 to 1,000 s each on 16 vCPUs (AMD EPYC).", "LAK ground state, with core levels and field gradients, in VASP (175 atoms): 687 s on 16 vCPUs (Intel Xeon).", "HSE06 ground state, with core levels and field gradients, in VASP (175 atoms): 3,800 s on 16 vCPUs (AMD EPYC)."]}